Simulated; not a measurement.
{"material": "amorphous SiO₂/largely crystalline HfO₂ with an oxide layer of 50% Ce and 50% In", "family": "dipole layers between amorphous silica and largely crystalline hafnia", "design": {"dopant": "Ce", "codopant": "In", "share": 50}, "added_cations_1e14_per_cm2": {"Ce": 3.63, "In": 3.63}, "method": "Learned potentials made this structure. NEP89 quenched the two films, and PET-MAD relaxed them, and then, with every mass set to 25 u, melted the middle of the stack at 5000 K, held it at 3200 K for 4.5 ps, cooled it to 1400 K in 9 ps and then to 100 K, and relaxed it. r²SCAN at 500 eV (PAW, Γ point, dipole correction) then relaxed it for up to 12 steps, towards 0.12 eV/Å. Atoms tagged 0 stayed where the potentials put them, and those tagged 2 moved as one body. The undoped stacks' and crystalline oxides' values were calculated beforehand in the DFT code, with the same PAW files. A threshold shift is the vacuum step of a blank, which is the same stack with a layer of HfO₂, less this stack's.", "check_against_measurements": "This method missed its check: for six elements, differences between mean shifts were 0.32 V off, where 0.25 was allowed and predicting no change gives 0.44. That supports a large change's direction, and not its size. The other quantities are unchecked. No measured shift was compared for Ce. No measured shift was compared for In.", "limits": "There is no silicon channel, gate metal or fixed charge, and the layer was put at the interface by hand. The potentials have no explicit long-range electrostatics. PET-MAD's energies favour large dipoles more than r²SCAN's do, so it probably exaggerates differences between layers. The slab's free faces can set its gap. The melt's height is fixed by an assumed volume for each oxide, which the added thickness mostly repeats.", "note": "This is one small glass. Its step scatters from glass to glass by 0.6 to 1.2 V, depending on the layer, so only the mean of many is a prediction. A state's shares are as the DFT code divides it among the atoms, and another division would give other shares.", "zero_of_the_shifts": "The blank only adds HfO₂ to HfO₂, which should shift nothing, yet its vacuum step lies 0.26 ± 0.05 V from that of the stack with no layer, for an unknown cause. So the zero of these shifts is unsure by about that much, and those from the blank were mostly more negative than the measured ones.", "threshold_shift_of_all_cells_V": {"mean": -0.339, "standard_error": 0.061, "cells": 121, "mean_from_the_stack_with_no_layer": -0.083}, "r2SCAN": {"vacuum_step_hafnia_less_silica_eV": -1.447, "slab_gap_eV": 1.392, "highest_filled_state_shares": {"Si": 0.02, "O": 0.93, "Hf": 0.0, "Ce": 0.04, "In": 0.01}, "lowest_empty_state_shares": {"Si": 0.0, "O": 0.04, "Hf": 0.0, "Ce": 0.95, "In": 0.0}, "threshold_shift_V": 0.206, "largest_force_left_eV_per_angstrom": 0.084, "dopants": {"Ce": {"effective_coordination_number": 4.82, "oxygen_bond_angstrom": 2.217, "share_of_its_oxygens_on_Si": 0.53, "share_of_its_oxygens_on_Hf": 0.32}, "In": {"effective_coordination_number": 4.4, "oxygen_bond_angstrom": 2.08, "share_of_its_oxygens_on_Si": 0.33, "share_of_its_oxygens_on_Hf": 0.4}}, "Si_O_Si_bridges": 40, "oxygens_on_one_Si": 16, "O_O_bonds": 0}, "structure_from_the_learned_potentials": {"cell_angstrom": [10.5, 10.5, 29.0], "elements": "Si Si O O O O Si Si O Si Si Si O O Si O O O O O Si Si Si O Si Si O O Si Si O Si O O O O O Si Si O O O O O O O O O O O Si O Si O O O Si O O O Si O O O O O O O O Si Si O O O O O Hf Hf Hf O O O Hf O O O O O Hf O Hf O Hf O O O O Hf O O Hf O Hf Hf Hf O O Hf Hf O Hf O O O O O Hf O O O O O Hf Hf Hf O Hf O Hf O O O O O O Hf O O O O O Hf O Hf O O Ce O In O O O O In O O O O Ce In In O Ce Ce O O", "tags": "1110111010001000001010101001111100010000111001100100101001011110011001011121111112121222212121211222122211121122221211122121211222111122222211211111111111111111111111", "positions_angstrom": [[1.681, 10.474, 12.029], [8.034, 1.11, 8.956], [1.982, 5.796, 9.433], [2.651, 1.291, 7.0], [4.445, 9.375, 12.886], [7.609, 6.975, 12.227], [7.439, 6.664, 13.79], [8.625, 1.405, 5.89], [9.227, 2.918, 14.284], [2.862, 2.906, 6.93], [1.826, 6.92, 8.283], [10.411, 3.842, 5.841], [3.572, 6.894, 12.957], [6.499, 3.457, 7.164], [7.624, 4.631, 7.208], [4.256, 3.054, 6.009], [7.015, 5.874, 6.384], [8.949, 10.359, 5.468], [6.101, 7.324, 14.413], [7.37, 8.236, 5.342], [9.21, 0.286, 11.673], [3.783, 0.12, 7.038], [2.366, 4.176, 9.659], [3.461, 9.398, 6.006], [8.513, 7.773, 11.156], [7.291, 8.768, 8.548], [8.755, 1.414, 7.534], [9.414, 0.401, 15.122], [8.48, 1.445, 14.323], [7.328, 3.911, 9.969], [8.909, 9.216, 11.766], [3.389, 8.279, 12.235], [2.096, 7.242, 5.137], [6.136, 8.044, 7.658], [7.091, 1.838, 5.404], [4.389, 0.224, 14.97], [9.135, 4.276, 6.754], [0.604, 6.722, 5.624], [6.324, 7.329, 6.195], [3.176, 3.6, 8.389], [2.617, 0.824, 13.077], [7.099, 5.066, 13.937], [7.176, 2.383, 9.427], [7.843, 4.937, 8.772], [9.776, 2.42, 5.259], [7.508, 7.99, 9.91], [1.612, 8.396, 8.955], [1.421, 3.504, 6.424], [3.222, 7.095, 7.46], [6.964, 1.823, 14.781], [3.409, 7.758, 5.982], [8.639, 8.682, 7.589], [9.856, 3.388, 15.712], [4.869, 7.239, 5.473], [3.64, 8.347, 10.62], [10.0, 7.893, 5.36], [8.78, 8.806, 5.941], [2.16, 0.043, 10.478], [7.026, 10.352, 8.796], [9.794, 6.896, 10.775], [4.194, 0.432, 13.336], [5.996, 4.236, 10.814], [0.874, 3.569, 9.868], [5.224, 0.85, 6.813], [3.758, 9.966, 8.498], [0.209, 0.557, 12.216], [3.238, 4.042, 10.974], [0.204, 5.249, 5.004], [0.657, 6.54, 7.242], [2.795, 9.311, 9.61], [5.748, 2.313, 6.292], [8.408, 3.83, 11.203], [8.274, 7.657, 17.887], [6.449, 2.685, 20.395], [8.018, 2.569, 23.991], [2.481, 7.966, 18.856], [7.75, 2.821, 18.551], [4.88, 4.273, 19.959], [4.251, 7.878, 19.869], [6.421, 5.806, 20.436], [1.82, 9.029, 15.89], [2.768, 6.074, 23.984], [0.499, 7.951, 19.539], [10.46, 2.572, 23.934], [2.749, 5.298, 16.012], [8.02, 6.068, 23.986], [2.761, 9.573, 23.988], [10.413, 7.825, 21.977], [9.164, 7.821, 23.563], [4.428, 3.286, 16.282], [6.578, 9.569, 22.463], [9.282, 9.165, 19.656], [9.165, 0.818, 23.566], [1.137, 2.322, 20.341], [7.691, 4.316, 22.174], [6.415, 9.91, 16.814], [6.437, 9.762, 20.28], [3.912, 0.82, 23.564], [5.164, 0.819, 21.979], [7.693, 0.817, 22.177], [9.174, 6.555, 16.378], [5.164, 7.818, 21.977], [3.912, 7.822, 23.56], [3.914, 4.321, 23.565], [9.873, 0.638, 19.898], [5.829, 7.79, 18.705], [0.95, 4.874, 12.885], [1.328, 6.074, 22.457], [7.423, 9.354, 18.518], [8.211, 0.748, 18.694], [6.578, 6.068, 22.462], [7.692, 7.82, 22.175], [5.164, 4.319, 21.98], [10.415, 0.82, 21.978], [1.198, 9.801, 20.341], [10.461, 6.073, 23.931], [2.415, 3.466, 16.764], [4.6, 4.228, 13.738], [3.829, 2.44, 19.779], [2.442, 7.824, 22.169], [2.443, 0.823, 22.172], [6.076, 4.34, 18.322], [6.577, 2.566, 22.464], [7.138, 6.089, 18.612], [1.325, 9.574, 22.458], [8.876, 2.872, 16.9], [5.352, 0.98, 19.88], [10.456, 9.574, 23.933], [1.328, 2.572, 22.46], [2.767, 2.573, 23.989], [9.202, 2.637, 19.934], [3.839, 10.152, 19.606], [0.768, 6.097, 20.31], [0.517, 0.56, 18.249], [5.203, 9.569, 23.931], [9.165, 4.318, 23.561], [5.209, 2.569, 23.937], [5.21, 6.073, 23.937], [8.013, 9.569, 23.996], [2.443, 4.322, 22.174], [3.844, 5.934, 19.852], [0.067, 4.213, 19.764], [10.414, 4.318, 21.975], [2.329, 1.001, 19.272], [2.73, 1.421, 17.335], [9.091, 0.792, 10.147], [6.332, 3.322, 12.725], [8.832, 4.942, 18.858], [5.276, 8.84, 15.492], [5.14, 1.511, 12.66], [10.16, 4.944, 15.865], [0.273, 7.285, 17.564], [0.857, 2.656, 15.743], [2.284, 7.19, 16.842], [4.325, 7.28, 16.378], [6.008, 1.69, 18.134], [7.284, 5.745, 16.552], [8.745, 7.212, 14.595], [5.173, 5.333, 15.592], [5.506, 1.462, 16.209], [2.969, 4.975, 12.735], [1.439, 4.043, 18.342], [0.96, 0.288, 16.049], [10.334, 4.864, 11.215], [8.25, 1.094, 12.715], [1.886, 8.918, 12.473]]}, "structure_after_r2SCAN": {"cell_angstrom": [10.5, 10.5, 29.0], "elements": "Si Si O O O O Si Si O Si Si Si O O Si O O O O O Si Si Si O Si Si O O Si Si O Si O O O O O Si Si O O O O O O O O O O O Si O Si O O O Si O O O Si O O O O O O O O Si Si O O O O O Hf Hf Hf O O O Hf O O O O O Hf O Hf O Hf O O O O Hf O O Hf O Hf Hf Hf O O Hf Hf O Hf O O O O O Hf O O O O O Hf Hf Hf O Hf O Hf O O O O O O Hf O O O O O Hf O Hf O O Ce O In O O O O In O O O O Ce In In O Ce Ce O O", "tags": "1110111010001000001010101001111100010000111001100100101001011110011001011121111112121222212121211222122211121122221211122121211222111122222211211111111111111111111111", "positions_angstrom": [[1.756, 10.525, 12.045], [8.045, 1.108, 8.964], [1.979, 5.794, 9.427], [2.651, 1.291, 7.0], [4.545, 9.505, 12.874], [7.813, 6.937, 12.24], [7.589, 6.794, 13.827], [8.625, 1.405, 5.89], [9.354, 3.087, 14.278], [2.862, 2.906, 6.93], [1.826, 6.92, 8.283], [10.411, 3.842, 5.841], [3.732, 6.997, 13.0], [6.499, 3.457, 7.164], [7.624, 4.631, 7.208], [4.256, 3.054, 6.009], [7.015, 5.874, 6.384], [8.949, 10.359, 5.468], [6.26, 7.538, 14.376], [7.37, 8.236, 5.342], [9.26, 0.333, 11.692], [3.783, 0.12, 7.038], [2.385, 4.184, 9.672], [3.461, 9.398, 6.006], [8.584, 7.834, 11.133], [7.291, 8.768, 8.548], [8.755, 1.414, 7.534], [9.534, 0.606, 15.178], [8.599, 1.614, 14.339], [7.363, 3.926, 9.977], [8.899, 9.274, 11.808], [3.502, 8.373, 12.267], [2.096, 7.242, 5.137], [6.136, 8.044, 7.658], [7.091, 1.838, 5.404], [4.503, 0.396, 14.964], [9.135, 4.276, 6.754], [0.604, 6.722, 5.624], [6.324, 7.329, 6.195], [3.176, 3.6, 8.389], [2.706, 0.926, 13.037], [7.188, 5.216, 14.048], [7.209, 2.394, 9.452], [7.843, 4.937, 8.772], [9.776, 2.42, 5.259], [7.514, 8.023, 9.934], [1.629, 8.39, 8.976], [1.421, 3.504, 6.424], [3.222, 7.095, 7.46], [7.082, 2.007, 14.79], [3.409, 7.758, 5.982], [8.639, 8.682, 7.589], [9.956, 3.582, 15.716], [4.869, 7.239, 5.473], [3.683, 8.385, 10.642], [10.0, 7.893, 5.36], [8.78, 8.806, 5.941], [2.182, 0.051, 10.482], [7.026, 10.352, 8.796], [9.878, 7.014, 10.672], [4.285, 0.56, 13.326], [6.04, 4.281, 10.824], [0.901, 3.594, 9.964], [5.224, 0.85, 6.813], [3.758, 9.966, 8.498], [0.269, 0.571, 12.228], [3.326, 4.088, 10.944], [0.204, 5.249, 5.004], [0.657, 6.54, 7.242], [2.811, 9.313, 9.62], [5.748, 2.313, 6.292], [8.444, 3.887, 11.207], [8.395, 7.91, 17.905], [6.58, 2.946, 20.431], [8.143, 2.838, 24.034], [2.621, 8.235, 18.891], [7.866, 3.07, 18.575], [5.011, 4.541, 20.004], [4.391, 8.169, 19.923], [6.578, 6.056, 20.476], [1.974, 9.272, 15.952], [2.894, 6.342, 24.028], [0.637, 8.21, 19.57], [10.585, 2.841, 23.977], [2.88, 5.523, 16.069], [8.145, 6.336, 24.029], [2.887, 9.842, 24.032], [10.539, 8.093, 22.02], [9.29, 8.09, 23.607], [4.548, 3.511, 16.302], [6.703, 9.838, 22.507], [9.421, 9.42, 19.669], [9.291, 1.087, 23.609], [1.262, 2.583, 20.387], [7.816, 4.584, 22.217], [6.55, 10.142, 16.818], [6.562, 10.02, 20.321], [4.037, 1.089, 23.607], [5.289, 1.088, 22.022], [7.818, 1.085, 22.221], [9.303, 6.754, 16.43], [5.29, 8.087, 22.02], [4.037, 8.091, 23.604], [4.04, 4.59, 23.608], [9.997, 0.903, 19.946], [5.958, 8.06, 18.748], [1.09, 5.059, 12.835], [1.454, 6.342, 22.501], [7.548, 9.605, 18.548], [8.328, 1.003, 18.759], [6.703, 6.336, 22.506], [7.817, 8.089, 22.219], [5.289, 4.588, 22.024], [10.541, 1.089, 22.021], [1.327, 10.073, 20.378], [10.586, 6.342, 23.974], [2.53, 3.697, 16.787], [4.706, 4.362, 13.735], [3.964, 2.702, 19.81], [2.567, 8.093, 22.213], [2.568, 1.092, 22.215], [6.199, 4.593, 18.363], [6.702, 2.835, 22.507], [7.255, 6.348, 18.642], [1.451, 9.842, 22.502], [8.964, 3.086, 16.899], [5.489, 1.245, 19.919], [10.581, 9.842, 23.976], [1.454, 2.841, 22.504], [2.892, 2.842, 24.033], [9.334, 2.91, 19.942], [3.966, 10.419, 19.66], [0.896, 6.358, 20.341], [0.644, 0.831, 18.292], [5.328, 9.838, 23.974], [9.29, 4.586, 23.604], [5.334, 2.838, 23.981], [5.336, 6.342, 23.98], [8.139, 9.838, 24.04], [2.568, 4.591, 22.217], [4.002, 6.22, 19.898], [0.194, 4.476, 19.796], [10.54, 4.587, 22.018], [2.46, 1.268, 19.323], [2.853, 1.648, 17.358], [9.114, 0.797, 10.153], [6.434, 3.449, 12.749], [8.982, 5.214, 18.845], [5.45, 9.035, 15.494], [5.241, 1.635, 12.663], [10.257, 5.138, 15.872], [0.409, 7.522, 17.598], [0.964, 2.864, 15.779], [2.435, 7.422, 16.889], [4.474, 7.489, 16.376], [6.13, 1.918, 18.152], [7.394, 6.001, 16.588], [8.892, 7.364, 14.621], [5.295, 5.541, 15.578], [5.606, 1.664, 16.223], [3.115, 5.096, 12.657], [1.564, 4.268, 18.368], [1.077, 0.509, 16.122], [10.368, 4.979, 11.246], [8.36, 1.198, 12.749], [1.994, 8.99, 12.542]]}, "run_times": ["melt and quench of 2 cells with the learned potential PET-MAD, 64 runs (166 atoms): 2,064 to 6,425 s each on 4 vCPUs (AMD EPYC, Intel Xeon).", "r²SCAN relaxation, 127 runs (166 atoms): 439 to 4,465 s each on 16 vCPUs (AMD EPYC, Intel Xeon).", "HSE06 single point, 4 runs (166 atoms): 802 to 1,595 s each on 16 vCPUs (AMD EPYC, Intel Xeon).", "r²SCAN relaxation, with no result as it passed its time limit: 21,604 s on 16 vCPUs (AMD EPYC)."]}